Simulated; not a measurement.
{"formula": "Ni5ZnB2", "space_group": "Immm", "property": "plasma frequency and Fermi velocity", "method": {"name": "r²SCAN", "program": "The DFT code and BoltzTraP2 26.3.1", "known_error": "In our tests on 28 metals, its plasma frequencies missed the measured ones by 13% in the median and were mostly too high, most of all in the magnets Fe and FeSn, at 1.7 and 2.6 times the measured."}, "notes": ["BoltzTraP2 interpolated the bands from 3112 irreducible k-points. The sums over the Fermi surface are at 300 K, without spin–orbit coupling. The plasma frequency is Drude's, unscreened. All electrons are taken to have one mean free path λ, which isn't calculated. Correlations that make electrons heavier are left out."], "structure": {"cell": {"a": 3.101, "b": 5.045, "c": 10.172}, "sites": [["Ni", "2a", 0, 0, 0], ["Ni", "8l", 0, 0.2577, 0.3475], ["Zn", "2d", 0.5, 0, 0.5], ["B", "4i", 0, 0, 0.1976]], "relaxed_in": "r²SCAN", "starting_structure": "a calculated one from the Alexandria database"}, "values": {"plasma_frequency_eV": 4.19, "rms_fermi_velocity_1e5_m_per_s": 4.36, "resistivity_times_mean_free_path_1e-16_ohm_m2": 13.6, "lowest_plasma_frequency_eV": 3.3, "highest_plasma_frequency_eV": 4.76, "resistivity_times_mean_free_path_along_best_axis_1e-16_ohm_m2": 10.5, "resistivity_times_mean_free_path_along_worst_axis_1e-16_ohm_m2": 22.8}, "ground_state": {"method": "r²SCAN", "program": "dft", "energy_above_hull_meV_per_atom": 52, "magnetic_order": "none"}, "notes_on_the_results": {"notes": ["The plasma frequency is 4.76 eV along c, 4.38 along a and 3.30 along b, with a root mean square of 4.19. On their own k-mesh, these sums have 0.35 states per eV and atom at the Fermi level.", "The resistivity times λ is 10.5 × 10⁻¹⁶ Ω m² along c, 12.2 along a and 22.8 along b, with a harmonic mean of 13.6."]}, "run_times": {"this_property": ["r²SCAN single point with band energies (8 atoms, 648 k-points, bands at 171 k-points): 18 s on 4 vCPUs (AMD EPYC).", "r²SCAN single point with band energies, 8 runs (8 atoms, 648 k-points): from 10 s (bands at 320 k-points) to 14 s (bands at 1,038 k-points) on 16 vCPUs (AMD EPYC), summing to 98 s.", "BoltzTraP2, band interpolation and Boltzmann transport, 4 runs (8 atoms, 6 bands): from 5 s (454 irreducible k-points) to 64 s (3,112 irreducible k-points) on 4 vCPUs (AMD EPYC), summing to 86 s.", "Together these used 33 vCPU-minutes."]}}